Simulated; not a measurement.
{"title": "Selective deposition: Ru(chd)(CO)₃ [tricarbonyl(1,3-cyclohexadiene)ruthenium] on a layer of the inhibitor SiMe₂(NMe₂)₂ [bis(dimethylamino)dimethylsilane] on amorphous SiO₂ with 4.1 OH per nm²", "layer": {"each_molecule_binds_by": "SiMe₂(NMe₂)₂ + H* → SiC₄H₁₂N* + C₂H₇N", "molecules_in_the_full_cell": 3, "molecules_per_nm2": 2.1, "note": "The layer is taken as given here, whether or not it would form and last at a process's temperature."}, "notation": "A star marks what is bound to the surface, and an inhibitor's group is written as its formula in square brackets.", "series": [{"series": "Selective deposition: Ru(chd)(CO)₃ [tricarbonyl(1,3-cyclohexadiene)ruthenium] on a layer of SiMe₂(NMe₂)₂ [bis(dimethylamino)dimethylsilane] on each surface", "what_changes": "the surface"}, {"series": "Selective deposition: each precursor on a layer of SiMe₂(NMe₂)₂ [bis(dimethylamino)dimethylsilane] on amorphous SiO₂ with 4.1 OH per nm²", "what_changes": "the precursor"}, {"series": "Selective deposition: Ru(chd)(CO)₃ [tricarbonyl(1,3-cyclohexadiene)ruthenium] on a layer of each inhibitor on amorphous SiO₂ with 4.1 OH per nm²", "what_changes": "the inhibitor"}], "method": {"slab": "The slab was cut from a glass that the learned potential PET-MAD-S 1.6 quenched from the melt, and that r²SCAN+rVV10 relaxed to zero stress. Its lower part is held, and the cut bonds there are capped with H or OH. That potential chose which silanols to condense, and annealed the top, and r²SCAN+rVV10 then chose among several forms. Learned potentials proposed the layer's packing. For this record DFT relaxed all but the 34 held atoms of the slab's 152 (Si₃₂C₁₂H₄₅N₃O₆₀), in a periodic cell of 12.05 by 12.04 Å at 91° (1.45 nm²) that is 35 Å high. Those atoms and that height are the full layer's.", "dft": "Plane-wave PAW DFT, with a cutoff of 540 eV (around which the plane waves fade out), the Γ point alone, Gaussian smearing of 0.01 eV and a dipole correction. Each gas is one molecule in a box, at the same cutoff. Structures were converged on r²SCAN+rVV10's own forces, to 0.05 eV/Å, or at worst 0.1, unless a doubt says otherwise, by our optimiser, in which a learned potential only chooses the next point. Each energy is then a single point with a search for lower electronic states, magnetic ones included. The values in HSE06-D3(BJ), optB88-vdW, rev-vdW-DF2 and ωB97M-V are such single points on r²SCAN+rVV10's structures, and not those methods' own minima or saddles.", "search": "The structures were proposed by the potential PET-MAD (PET-MAD-S 1.6, learned from r²SCAN without spin), with D3(BJ) added. For binding, the whole precursor was dropped on the layer from up to 32 starts, and the lowest were briefly annealed with the layer. A reaction's own start counts as bound too, unless the potential's way in to it has a hump that would hinder it. A lower start behind such a hump is noted, or listed as a reaction if it binds by over 1.8 eV. Each search's energies count from the lowest, in DFT, of a few forms of the layer alone, among them any lower one that it had itself made. These reactions were searched, unless a note says otherwise: the sort that is fastest on the clean face and up to two others, at the roomiest places that the layer leaves, and the likeliest of a few sorts of attack on the inhibitor. For each, the precursor was lowered into the layer from up to 32 starts, held with its bonds half made, and annealed. The lowest structures were climbed to saddles, or scanned along those bonds. Where the top was low, the precursor was also drawn back out by stages, to look for a higher point on its way in. DFT then converged the best path's top and its products, but didn't follow the path between them. A saddle has a negative curvature in DFT along the reacting bonds, and may have soft unstable motions besides. Where none was reached, the top is a structure that springs held, without the springs' energy, which can lie above or below the true saddle. Where the way in has a top too, the values are for the one whose free energy at 500 K is estimated to be higher, and each rate takes whichever is higher by its own method and temperature. A second learned potential also annealed some of the best structures, and its structure is used where DFT found that clearly lower. Where that had lowered a saddle much, its products were also relaxed from there, and are given if they're clearly lower. A lower pose or path, or another reaction altogether, may exist.", "states": "All of these are r²SCAN+rVV10's, unless a key names another method. An atom's number is its place in the cell, and a bonded neighbour is any atom within about 1.3 times the sum of the covalent radii, which at a saddle can be a mere contact. Energies count from the surface before the step, with any arriving gas far away. A slab's gap and edges are those of the whole thin slab at its k-points, surface states and underside included, so they aren't the material's own. The dipole is the whole cell's, and is positive where its positive end is on top. The room above a site is the mean distance to the inhibitors' nearest heavy atom from points 1.5, 3 and 4.5 Å above it, each counted up to 6 Å. Positions are those of the precursor and the atoms that hold it, with the vacuum along +z.", "rates": "Rates are by transition-state theory, from each named method's energies on r²SCAN+rVV10's structures, with a value for each temperature. The spread is the range of the methods' logarithms. rev-vdW-DF2 and optB88-vdW are close kin, so their agreement shows little. Gases are ideal, with their translation, rigid rotation, symmetry number and spin. Calculated vibrations are r²SCAN+rVV10's harmonic ones, of the whole molecule and of the surface's light atoms that it engages. A small imaginary one counts as real, and any under 50 cm⁻¹ is raised to that. Estimated vibrations come from a rule of ours, which turns a gas's rigid motions into soft vibrations and is fitted to calculated ones, so their prefactors are only typical ones. On 919 calculated states, most of them outside that fit, it misses the free energy's thermal part by 12% on average (about 13-fold in a rate at 280 °C), and by far more with bulky ligands, so it's shifted to match a like calculated state where there is one. For a bulky precursor that is bonded or reacting on an insulator's layer, that shift instead comes from fits of ours to how tightly its structure is held, made on about 4,000 calculated states. With each face left out in turn, they miss those states' thermal part by 5% on average (about threefold in a rate at 250 °C). They're less sure in the most crowded states, and at a top that is no saddle. Every site is taken to cover 0.2 nm², to match the calculated one, to ignore its neighbours and to trap each molecule that strikes it while it's empty. Desorption follows from that by detailed balance. “At once” marks a constant over kT/h, about 10¹³ s⁻¹, where this theory fails and no spread is given. A reaction's rate is how fast an unreacted site is converted for good, if that were its only reaction. A product can fall back until its by-product leaves, or until a further step uses it up, which is assumed to take a second. Only the time that a site spends unreacted is counted, so a rate can exceed that step's. The rate includes the wait for a molecule, so it can't exceed the collisions, and methods that all reach that limit may still differ on the barrier. Tunnelling, other conformers and a weakly bound molecule's free gliding are left out, so the spread isn't the whole error. These are single steps on an ideal face, and not rates of growth."}, "known_errors": ["This method's transition states missed our check against measurements: r²SCAN+rVV10 put 18 of 19, mostly of small molecules on silicon and metals, lower against the gas than experiments do, and was off by 0.38 eV on average (76% of their mean size, or 3.7 decades in a rate at 250 °C), and rev-vdW-DF2 by 0.30 eV (59%). A second check judged r²SCAN+rVV10's mean errors by pass marks that we fixed beforehand. Its measurements are mostly of small molecules, and its desorptions mostly of weakly bound ones, near 200 K. The 55 free-energy barriers to desorption from metals were 22% off, mostly too high, which passes, but is no better than guessing one value for all (rev-vdW-DF2 was 30% off, mostly too low, and misses). Without Au and Ag r²SCAN+rVV10's error is 32%, which would miss. The 31 on bare oxides and graphite were 18% off, which passes (rev-vdW-DF2 was 29% off, and misses). The 20 prefactors of desorption were 1.5 decades off, mostly too high, which only just passes, but is no better than guessing one value for all. The 16 free-energy barriers to a first reaction on metals were 26% off, mostly too low, which misses (rev-vdW-DF2 was 26% off, mostly too low, and misses). The 14 free-energy barriers to a layer's decomposition on metals were 51% off, mostly too high, which misses, and is no better than guessing one value for all (rev-vdW-DF2 was 50% off, and misses). The worst was four times too high, in a perfect layer that left its fragments no free site, and 3 more layers gave no value. The 10 chances that a precursor reacts at a collision were 4.2 decades off, too high in 8, which misses, and is no better than guessing one value for all (rev-vdW-DF2 was 4.0 decades off, too high in 8, and misses). About half of those references are our estimates from the dose that saturates a face, whereas the calculation is for its best site. The 12 chances that H₂ or CH₄ reacts at a collision with a metal were 1.6 decades off, too high in 12, which passes (rev-vdW-DF2 was 1.0 decades off, too high in 10, and passes). The 43 full layers' densities were 27% off, which misses. On metals the outcome was right for 42 of 43 molecules that react on heating, and 18 of 27 that leave whole, which misses. Another 5 of its slowest cases hadn't ended. No rate was checked for a precursor of Mo, Ru or Hf, on a native oxide, or for any precursor on a layer.", "The layer is one packing in a small periodic cell, on an ideal slab, and a missing molecule repeats in every cell. A real layer has a range of gaps, and boundaries and dirt, and can spread aside to make room. A co-reactant can also change it, as by hydrolysing a silane's remaining ligands. So these numbers don't say whether a real film grows. No barrier in a layer has been checked against a measurement.", "Forty cases on layers were searched again, from another seed and with twice the effort. In r²SCAN+rVV10, 76 bound states moved by 0.06 eV on average (5% of the binding), and three were lower by 0.2 to 0.9 eV. 126 reactions' tops moved by 0.15 eV (13% of their mean distance from the gas's level): 12 were lower by 0.2 to 1.3 eV, and 14 higher by 0.2 to 1.0. So the fastest rate at 250 °C moved over a hundredfold on 17 of 75 faces. Both searches share their potentials and their rules for sites, and can miss the same path.", "Outside the rates, energies are electronic ones, extrapolated to no smearing, with no zero-point, thermal or entropy terms and no spin–orbit coupling. They hold for this slab and coverage, and the slab's size wasn't varied for this case.", "These are calculated steps on ideal slabs, and no forecast of whether or where a film grows, even where the methods agree. A rule that we built on such steps called 22 of 50 published cases of selective deposition rightly (44%), where always saying “no selectivity” gets 25.", "The SiO₂ slab isn't in its lowest form. The values here count from the slab as it was prepared, unless they say otherwise."], "doubts": ["This is one patch of 1.5 nm² of one glass, whose sites differ from each other and from other patches'. It has strained small rings, and hollows about 5 Å deep."], "on_the_full_layer": {"the_layer_alone": {"room_above_the_roomiest_site_Å": 3.6, "gap_eV": {"r²SCAN+rVV10": 3.87, "HSE06-D3(BJ)": 4.78}, "band_edges_from_the_vacuum_eV": {"r²SCAN+rVV10": {"highest_filled": -5.0, "lowest_empty": -1.13}, "HSE06-D3(BJ)": {"highest_filled": -5.66, "lowest_empty": -0.88}}, "dipole_e_Å": 0.12}, "binding": {"value": {"quantity": "adsorption energy of the whole precursor, which is negative where it binds", "eV": {"r²SCAN+rVV10": -0.74, "HSE06-D3(BJ)": -0.79, "optB88-vdW": -0.99, "rev-vdW-DF2": -0.68, "ωB97M-V": -0.81}, "agreement": "The slab's 5 methods with dispersion agree on the sign, and span 0.31 eV, or 42% of r²SCAN+rVV10's value."}, "held_by": "no bond or hydrogen bond, going by distances", "shortest_distances_Å": {"its O to an inhibitor's H": 2.49}, "height_of_its_Ru_above_the_undisturbed_layer's_highest_heavy_atom_Å": 1.3, "bader_charge_of_the_bound_molecule_e": -0.02}, "reactions": [{"sort": "loss of its CO to the gas", "equation": "Ru(chd)(CO)₃ → Ru(chd)(CO)₂* + CO", "outcome": "DFT converged a saddle, which in the learned potential leads from the whole precursor to the products. On the way in between the inhibitors, the potential found no hump that lay above both its own top of the reaction and a level 1.1 eV under the gas.", "values": [{"quantity": "energy of the saddle, from the layer and the gas apart", "eV": {"r²SCAN+rVV10": 1.48, "HSE06-D3(BJ)": 1.61, "optB88-vdW": 1.27, "rev-vdW-DF2": 1.71, "ωB97M-V": 1.13}, "agreement": "The slab's 5 methods with dispersion agree on the sign, and span 0.58 eV, or 39% of r²SCAN+rVV10's value."}, {"quantity": "barrier, from the bound precursor to the saddle", "eV": {"r²SCAN+rVV10": 2.22, "HSE06-D3(BJ)": 2.4, "optB88-vdW": 2.27, "rev-vdW-DF2": 2.39, "ωB97M-V": 1.94}, "agreement": "The slab's 5 methods with dispersion span 0.46 eV, or 21% of r²SCAN+rVV10's value."}, {"quantity": "that top less the same reaction's on the clean face, each from its own reactants apart, in its own cell and at its own best site, which needn't be the same one", "eV": {"r²SCAN+rVV10": 0.61, "HSE06-D3(BJ)": 0.82, "optB88-vdW": 0.69, "rev-vdW-DF2": 0.71, "ωB97M-V": 0.54}, "agreement": "The slab's 5 methods with dispersion agree on the sign, and span 0.28 eV, or 46% of r²SCAN+rVV10's value."}, {"quantity": "reaction energy with all the products on the surface, from the layer and the gas apart", "eV": {"r²SCAN+rVV10": 1.21, "HSE06-D3(BJ)": 1.22, "optB88-vdW": 0.97, "rev-vdW-DF2": 1.37, "ωB97M-V": 0.75}, "agreement": "The slab's 5 methods with dispersion agree on the sign, and span 0.62 eV, or 51% of r²SCAN+rVV10's value."}, {"quantity": "reaction energy with its last product in the gas, from the layer and the gas apart", "eV": {"r²SCAN+rVV10": 1.26, "HSE06-D3(BJ)": 1.25, "optB88-vdW": 1.03, "rev-vdW-DF2": 1.39, "ωB97M-V": 0.82}, "agreement": "The slab's 5 methods with dispersion agree on the sign, and span 0.57 eV, or 45% of r²SCAN+rVV10's value."}], "states": [{"state": "the reaction's top", "energy_eV": 1.48, "lengths_Å": {"Ru153–O96": 2.9, "Ru153–C170": 3.07}, "height_of_its_Ru_above_the_undisturbed_layer's_highest_heavy_atom_Å": 0.1, "bonded_neighbours_Å": {"O96": "H97 0.96, Si74 1.62", "Ru153": "C172 1.86, C168 1.88, C159 2.11, C158 2.16, C157 2.22, C156 2.28", "C170": "O171 1.13"}, "bader_charges_e": {"O96": -1.46, "Ru153": 0.81, "C170": 1.14}, "gap_eV": {"r²SCAN+rVV10": 2.53, "HSE06-D3(BJ)": 3.43}, "dipole_e_Å": -0.29}, {"state": "the products on the surface", "energy_eV": 1.21, "lengths_Å": {"Ru153–O96": 2.45, "Ru153–C170": 6.92}, "height_of_its_Ru_above_the_undisturbed_layer's_highest_heavy_atom_Å": -0.3, "bonded_neighbours_Å": {"O96": "H97 0.97, Si74 1.63", "Ru153": "C172 1.87, C168 1.88, C159 2.11, C158 2.16, C157 2.20, C156 2.25", "C170": "O171 1.13"}, "bader_charges_e": {"O96": -1.45, "Ru153": 0.82, "C170": 1.21}, "gap_eV": {"r²SCAN+rVV10": 3.04, "HSE06-D3(BJ)": 3.95}, "dipole_e_Å": -0.41}, {"state": "the surface without what leaves", "energy_eV": 1.26, "lengths_Å": {"Ru153–O96": 2.41}, "height_of_its_Ru_above_the_undisturbed_layer's_highest_heavy_atom_Å": -0.4, "bonded_neighbours_Å": {"O96": "H97 0.97, Si74 1.63", "Ru153": "C172 1.87, C168 1.88, C159 2.11, C158 2.16, C157 2.20, C156 2.24"}, "bader_charges_e": {"O96": -1.46, "Ru153": 0.84}, "gap_eV": {"r²SCAN+rVV10": 3.12, "HSE06-D3(BJ)": 4.02}, "dipole_e_Å": -0.45}]}, {"sort": "addition of the face's O–H to its chd ligand and its Ru", "equation": "O–H* + Ru(chd)(CO)₃ → O–Ru(CO)₃(chd·H)*"}, {"sort": "an attack at a lone pair of the inhibitor's N", "equation": "[C₄H₁₂NSi]* + Ru(chd)(CO)₃ → [C₄H₁₂NSi]Ru(chd)(CO)₂* + CO", "outcome": "DFT converged a saddle. On the way in between the inhibitors, the potential found no hump that lay above both its own top of the reaction and a level 1.1 eV under the gas.", "doubts": ["Some of these results are doubtful; see the notes after them."], "values": [{"quantity": "energy of the saddle, from the layer and the gas apart", "eV": {"r²SCAN+rVV10": 1.22, "HSE06-D3(BJ)": 1.29, "optB88-vdW": 1.02, "rev-vdW-DF2": 1.27, "ωB97M-V": 1.08}, "agreement": "The slab's 5 methods with dispersion agree on the sign, and span 0.27 eV, or 22% of r²SCAN+rVV10's value."}, {"quantity": "barrier, from the bound precursor to the saddle", "eV": {"r²SCAN+rVV10": 1.96, "HSE06-D3(BJ)": 2.08, "optB88-vdW": 2.01, "rev-vdW-DF2": 1.95, "ωB97M-V": 1.89}, "agreement": "The slab's 5 methods with dispersion span 0.19 eV, or 10% of r²SCAN+rVV10's value."}, {"quantity": "reaction energy with all the products on the surface, from the layer and the gas apart", "eV": {"r²SCAN+rVV10": 0.61, "HSE06-D3(BJ)": 0.61, "optB88-vdW": 0.42, "rev-vdW-DF2": 0.66, "ωB97M-V": 0.29}, "agreement": "The slab's 5 methods with dispersion agree on the sign, and span 0.37 eV, or 61% of r²SCAN+rVV10's value."}, {"quantity": "reaction energy with its last product in the gas, from the layer and the gas apart", "eV": {"r²SCAN+rVV10": 0.73, "HSE06-D3(BJ)": 0.74, "optB88-vdW": 0.58, "rev-vdW-DF2": 0.78, "ωB97M-V": 0.4}, "agreement": "The slab's 5 methods with dispersion agree on the sign, and span 0.38 eV, or 52% of r²SCAN+rVV10's value."}], "states": [{"state": "the reaction's top", "energy_eV": 1.22, "lengths_Å": {"Ru153–N145": 2.91, "Ru153–C168": 2.9}, "height_of_its_Ru_above_the_undisturbed_layer's_highest_heavy_atom_Å": 2.6, "bonded_neighbours_Å": {"N145": "C146 1.47, C144 1.47, Si135 1.76", "Ru153": "C172 1.87, C170 1.87, C159 2.12, C158 2.19, C157 2.23, C156 2.28", "C168": "O169 1.13"}, "bader_charges_e": {"N145": -1.46, "Ru153": 0.8, "C168": 1.12}, "gap_eV": {"r²SCAN+rVV10": 2.5, "HSE06-D3(BJ)": 3.34}, "dipole_e_Å": -0.34}, {"state": "the products on the surface", "energy_eV": 0.61, "lengths_Å": {"Ru153–N145": 2.34, "Ru153–C168": 4.58}, "height_of_its_Ru_above_the_undisturbed_layer's_highest_heavy_atom_Å": 2.0, "bonded_neighbours_Å": {"N145": "C146 1.48, C144 1.48, Si135 1.79, Ru153 2.34", "Ru153": "C170 1.87, C172 1.87, C159 2.14, C158 2.19, C157 2.22, C156 2.26, N145 2.34", "C168": "O169 1.13"}, "bader_charges_e": {"N145": -1.43, "Ru153": 0.82, "C168": 1.2}, "gap_eV": {"r²SCAN+rVV10": 3.26, "HSE06-D3(BJ)": 4.19}, "dipole_e_Å": -0.38}, {"state": "the surface without what leaves", "energy_eV": 0.73, "lengths_Å": {"Ru153–N145": 2.35}, "height_of_its_Ru_above_the_undisturbed_layer's_highest_heavy_atom_Å": 2.0, "bonded_neighbours_Å": {"N145": "C146 1.48, C144 1.48, Si135 1.78, Ru153 2.35", "Ru153": "C170 1.87, C172 1.88, C159 2.15, C158 2.18, C157 2.21, C156 2.23, N145 2.35"}, "bader_charges_e": {"N145": -1.43, "Ru153": 0.83}, "gap_eV": {"r²SCAN+rVV10": 3.42, "HSE06-D3(BJ)": 4.14}, "dipole_e_Å": -0.43}], "positions_Å": {"the reaction's top": "Si135 12.35 5.12 17.38; C144 10.46 6.69 18.48; N145 11.08 5.36 18.58; C146 10.04 4.34 18.48; Ru153 12.23 5.52 21.25; C154 13.89 4.21 23.39; C155 12.56 3.43 23.47; C156 11.83 3.45 22.14; C157 12.57 3.34 20.93; C158 13.79 4.05 20.84; C159 14.07 4.84 22.03; H160 14.74 3.55 23.60; H161 13.92 4.99 24.15; H162 12.75 2.39 23.75; H163 11.92 3.84 24.24; H164 10.83 3.04 22.14; H165 12.13 2.88 20.05; H166 14.40 4.05 19.95; H167 14.91 5.52 21.96; C168 9.33 5.47 21.42; O169 8.69 5.30 22.34; C170 12.99 7.10 20.62; O171 13.51 8.09 20.32; C172 11.57 6.36 22.78; O173 11.34 6.79 23.83"}, "notes_on_the_results": {"doubts": ["Its saddle wasn't followed down to the reactants and the products."]}}], "rates": {"celsius": [150, 250, 350], "gas_pressure_Pa": 10, "log10_collisions_with_a_site_per_second": [4.2, 4.2, 4.1], "the_whole_molecule": {"vibrations": "estimated", "entropy_of_adsorption_J_per_mol_K_at_250_C_and_1_bar": -194, "desorption": {"log10_prefactor_per_second_at_250_C": 18.1, "arrhenius_activation_energy_eV_at_250_C": {"r²SCAN+rVV10": 0.62, "rev-vdW-DF2": 0.57, "optB88-vdW": 0.88, "HSE06-D3(BJ)": 0.67, "ωB97M-V": 0.7}, "log10_rate_constant_per_second": {"r²SCAN+rVV10": [10.6, 12.1, 13.0], "rev-vdW-DF2": [11.2, 12.6, "at once"], "optB88-vdW": [7.6, 9.6, 10.9], "HSE06-D3(BJ)": [10.0, 11.6, 12.6], "ωB97M-V": [9.7, 11.3, 12.4], "spread": [3.6, 3.0, null]}}, "log10_share_of_sites_taken_if_it_did_not_react": {"r²SCAN+rVV10": [-6.4, -7.9, -8.9], "rev-vdW-DF2": [-7.0, -8.4, -9.3], "optB88-vdW": [-3.4, -5.5, -6.8], "HSE06-D3(BJ)": [-5.8, -7.4, -8.5], "ωB97M-V": [-5.5, -7.2, -8.3], "spread": [3.6, 2.9, 2.5]}}, "reactions": [{"equation": "Ru(chd)(CO)₃ → Ru(chd)(CO)₂* + CO", "vibrations": "estimated", "over_its_transition_state_from_the_bound_molecule": {"log10_prefactor_per_second_at_250_C": 12.7, "log10_rate_constant_per_second": {"r²SCAN+rVV10": [-13.6, -8.6, -5.1], "rev-vdW-DF2": [-15.6, -10.2, -6.5], "optB88-vdW": [-14.1, -9.0, -5.5], "HSE06-D3(BJ)": [-15.7, -10.2, -6.6], "ωB97M-V": [-10.3, -5.9, -2.9], "spread": [5.4, 4.3, 3.7]}}, "log10_rate_per_site_per_second_if_it_were_the_only_reaction": {"r²SCAN+rVV10": [-20.0, -16.5, -14.0], "rev-vdW-DF2": [-22.6, -18.6, -15.8], "optB88-vdW": [-17.5, -14.4, -12.3], "HSE06-D3(BJ)": [-21.5, -17.7, -15.0], "ωB97M-V": [-15.8, -13.1, -11.2], "spread": [6.8, 5.5, 4.6]}}, {"equation": "O–H* + Ru(chd)(CO)₃ → O–Ru(CO)₃(chd·H)*"}, {"equation": "[C₄H₁₂NSi]* + Ru(chd)(CO)₃ → [C₄H₁₂NSi]Ru(chd)(CO)₂* + CO, where the inhibitor's group is in square brackets", "vibrations": "estimated", "over_its_transition_state_from_the_bound_molecule": {"log10_prefactor_per_second_at_250_C": 13.0, "arrhenius_activation_energy_eV_at_250_C": {"r²SCAN+rVV10": 1.94, "rev-vdW-DF2": 1.93, "optB88-vdW": 1.99, "HSE06-D3(BJ)": 2.06, "ωB97M-V": 1.87}, "log10_rate_constant_per_second": {"r²SCAN+rVV10": [-10.1, -5.7, -2.7], "rev-vdW-DF2": [-10.0, -5.6, -2.6], "optB88-vdW": [-10.7, -6.2, -3.1], "HSE06-D3(BJ)": [-11.5, -6.9, -3.7], "ωB97M-V": [-9.3, -5.0, -2.1], "spread": [2.2, 1.9, 1.6]}}, "log10_reverse_rate_constant_per_second": {"r²SCAN+rVV10": [5.2, 6.5, 7.4], "rev-vdW-DF2": [5.2, 6.6, 7.5], "optB88-vdW": [5.3, 6.7, 7.6], "HSE06-D3(BJ)": [4.3, 5.8, 6.8], "ωB97M-V": [3.1, 4.8, 6.0], "spread": [2.2, 1.9, 1.6]}, "desorption_of_its_by_product": "at once", "log10_chance_that_a_colliding_molecule_reacts_before_it_leaves": {"r²SCAN+rVV10": [-20.7, -17.8, -15.7], "rev-vdW-DF2": [-21.3, -18.2, -16.1], "optB88-vdW": [-18.3, -15.8, -14.1], "HSE06-D3(BJ)": [-21.5, -18.4, -16.3], "ωB97M-V": [-19.0, -16.4, -14.5], "spread": [3.2, 2.6, 2.2]}, "log10_rate_per_site_per_second_if_it_were_the_only_reaction": {"r²SCAN+rVV10": [-16.5, -13.6, -11.6], "rev-vdW-DF2": [-17.1, -14.1, -12.0], "optB88-vdW": [-14.1, -11.6, -9.9], "HSE06-D3(BJ)": [-17.4, -14.3, -12.2], "ωB97M-V": [-14.8, -12.2, -10.4], "spread": [3.3, 2.7, 2.3]}}]}}, "on_the_layer_with_one_molecule_missing": {"the_layer_alone": {"room_above_the_roomiest_site_Å": 5.0, "gap_eV": {"r²SCAN+rVV10": 3.87, "HSE06-D3(BJ)": 4.79}, "band_edges_from_the_vacuum_eV": {"r²SCAN+rVV10": {"highest_filled": -5.25, "lowest_empty": -1.38}, "HSE06-D3(BJ)": {"highest_filled": -5.95, "lowest_empty": -1.16}}, "dipole_e_Å": -0.1}, "binding": {"value": {"quantity": "adsorption energy of the whole precursor, which is negative where it binds", "eV": {"r²SCAN+rVV10": -0.71, "HSE06-D3(BJ)": -0.75, "optB88-vdW": -0.93, "rev-vdW-DF2": -0.63, "ωB97M-V": -0.77}, "agreement": "The slab's 5 methods with dispersion agree on the sign, and span 0.30 eV, or 42% of r²SCAN+rVV10's value."}, "held_by": "no bond or hydrogen bond, going by distances", "shortest_distances_Å": {"its H to an inhibitor's H": 2.08}, "height_of_its_Ru_above_the_undisturbed_layer's_highest_heavy_atom_Å": 0.6, "bader_charge_of_the_bound_molecule_e": 0.0, "notes_on_the_results": {"doubts": ["The search met a form of the layer that lies 0.30 eV below the one that it was given, and its energies count from that."]}}, "reactions": [{"sort": "loss of its CO to the gas", "equation": "Ru(chd)(CO)₃ → Ru(chd)(CO)₂* + CO", "outcome": "DFT converged a saddle, which in the learned potential leads from the whole precursor to the products. On the way in between the inhibitors, the potential found no hump that lay above both its own top of the reaction and a level 1.1 eV under the gas.", "values": [{"quantity": "energy of the saddle, from the layer and the gas apart", "eV": {"r²SCAN+rVV10": 0.97, "HSE06-D3(BJ)": 0.84, "optB88-vdW": 0.58, "rev-vdW-DF2": 1.02, "ωB97M-V": 0.65}, "agreement": "The slab's 5 methods with dispersion agree on the sign, and span 0.44 eV, or 45% of r²SCAN+rVV10's value."}, {"quantity": "barrier, from the bound precursor to the saddle", "eV": {"r²SCAN+rVV10": 1.68, "HSE06-D3(BJ)": 1.6, "optB88-vdW": 1.52, "rev-vdW-DF2": 1.65, "ωB97M-V": 1.42}, "agreement": "The slab's 5 methods with dispersion span 0.26 eV, or 15% of r²SCAN+rVV10's value."}, {"quantity": "that top less the same reaction's on the clean face, each from its own reactants apart, in its own cell and at its own best site, which needn't be the same one", "eV": {"r²SCAN+rVV10": 0.09, "HSE06-D3(BJ)": 0.05, "optB88-vdW": 0.0, "rev-vdW-DF2": 0.03, "ωB97M-V": 0.05}, "agreement": "The slab's 5 methods with dispersion span 0.09 eV, about a value near zero."}, {"quantity": "reaction energy with all the products on the surface, from the layer and the gas apart", "eV": {"r²SCAN+rVV10": 0.68, "HSE06-D3(BJ)": 0.61, "optB88-vdW": 0.35, "rev-vdW-DF2": 0.82, "ωB97M-V": 0.33}, "agreement": "The slab's 5 methods with dispersion agree on the sign, and span 0.49 eV, or 72% of r²SCAN+rVV10's value."}, {"quantity": "reaction energy with its last product in the gas, from the layer and the gas apart", "eV": {"r²SCAN+rVV10": 0.95, "HSE06-D3(BJ)": 0.89, "optB88-vdW": 0.67, "rev-vdW-DF2": 1.05, "ωB97M-V": 0.58}, "agreement": "The slab's 5 methods with dispersion agree on the sign, and span 0.47 eV, or 49% of r²SCAN+rVV10's value."}], "states": [{"state": "the reaction's top", "energy_eV": 0.97, "lengths_Å": {"Ru136–O76": 3.1, "Ru136–C153": 3.37}, "height_of_its_Ru_above_the_undisturbed_layer's_highest_heavy_atom_Å": -1.0, "bonded_neighbours_Å": {"O76": "Si67 1.61, Si69 1.62", "Ru136": "C155 1.86, C151 1.88, C142 2.10, C141 2.17, C140 2.22, C139 2.29", "C153": "O154 1.13"}, "bader_charges_e": {"O76": -1.67, "Ru136": 0.78, "C153": 1.19}, "gap_eV": {"r²SCAN+rVV10": 2.52, "HSE06-D3(BJ)": 3.39}, "dipole_e_Å": -0.45}, {"state": "the products on the surface", "energy_eV": 0.68, "lengths_Å": {"Ru136–O76": 2.49, "Ru136–C153": 5.41}, "height_of_its_Ru_above_the_undisturbed_layer's_highest_heavy_atom_Å": -1.6, "bonded_neighbours_Å": {"O76": "Si67 1.62, Si69 1.64", "Ru136": "C155 1.87, C151 1.88, C142 2.11, C141 2.17, C140 2.21, C139 2.24", "C153": "O154 1.12"}, "bader_charges_e": {"O76": -1.66, "Ru136": 0.82, "C153": 1.21}, "gap_eV": {"r²SCAN+rVV10": 3.05, "HSE06-D3(BJ)": 3.96}, "dipole_e_Å": -0.27}, {"state": "the surface without what leaves", "energy_eV": 0.95, "lengths_Å": {"Ru136–O76": 2.51}, "height_of_its_Ru_above_the_undisturbed_layer's_highest_heavy_atom_Å": -1.6, "bonded_neighbours_Å": {"O76": "Si67 1.62, Si69 1.63", "Ru136": "C155 1.87, C151 1.88, C142 2.11, C141 2.17, C140 2.21, C139 2.24"}, "bader_charges_e": {"O76": -1.66, "Ru136": 0.81}, "gap_eV": {"r²SCAN+rVV10": 3.01, "HSE06-D3(BJ)": 3.91}, "dipole_e_Å": -0.44}], "positions_Å": {"the reaction's top": "Si67 3.37 10.28 13.97; Si69 5.97 11.31 14.37; O76 4.58 10.72 14.96; Ru136 4.04 10.91 18.00; C137 2.78 12.70 20.01; C138 4.03 13.50 19.60; C139 4.48 13.14 18.20; C140 3.53 12.91 17.18; C141 2.36 12.19 17.53; C142 2.35 11.75 18.91; H143 1.94 13.37 20.25; H144 2.97 12.12 20.91; H145 3.82 14.58 19.63; H146 4.84 13.33 20.30; H147 5.43 13.56 17.88; H148 3.77 13.09 16.14; H149 1.59 11.94 16.80; H150 1.55 11.07 19.19; C151 5.15 10.42 19.43; O152 5.70 10.20 20.42; C153 7.32 11.54 17.59; O154 8.06 11.89 18.37; C155 3.19 9.26 17.86; O156 2.60 8.27 17.83"}, "notes_on_the_results": {"doubts": ["The search met a form of the layer that lies 0.30 eV below the one that it was given, and its energies count from that."]}}, {"sort": "addition of the face's O–H to its chd ligand and its Ru", "equation": "O–H* + Ru(chd)(CO)₃ → O–Ru(CO)₃(chd·H)*", "outcome": "DFT converged a saddle. On the way in between the inhibitors, the potential found no hump that lay above both its own top of the reaction and a level 1.1 eV under the gas.", "doubts": ["Some of these results are doubtful; see the notes after them."], "values": [{"quantity": "energy of the saddle, from the layer and the gas apart", "eV": {"r²SCAN+rVV10": 0.66, "HSE06-D3(BJ)": 0.77, "optB88-vdW": 0.39, "rev-vdW-DF2": 0.83, "ωB97M-V": 0.84}, "agreement": "The slab's 5 methods with dispersion agree on the sign, and span 0.45 eV, or 68% of r²SCAN+rVV10's value."}, {"quantity": "barrier, from the bound precursor to the saddle", "eV": {"r²SCAN+rVV10": 1.37, "HSE06-D3(BJ)": 1.52, "optB88-vdW": 1.32, "rev-vdW-DF2": 1.46, "ωB97M-V": 1.61}, "agreement": "The slab's 5 methods with dispersion span 0.29 eV, or 21% of r²SCAN+rVV10's value."}, {"quantity": "that top less the same reaction's on the clean face, each from its own reactants apart, in its own cell and at its own best site, which needn't be the same one", "eV": {"r²SCAN+rVV10": 0.75, "HSE06-D3(BJ)": 0.91, "optB88-vdW": 0.74, "rev-vdW-DF2": 0.87, "ωB97M-V": 0.94}, "agreement": "The slab's 5 methods with dispersion agree on the sign, and span 0.20 eV, or 27% of r²SCAN+rVV10's value."}, {"quantity": "reaction energy with all the products on the surface, from the layer and the gas apart", "eV": {"r²SCAN+rVV10": -0.16, "HSE06-D3(BJ)": -0.06, "optB88-vdW": -0.42, "rev-vdW-DF2": 0.05, "ωB97M-V": -0.27}, "agreement": "The slab's 5 methods with dispersion disagree on the sign, and span 0.47 eV, or 294% of r²SCAN+rVV10's value."}], "states": [{"state": "the reaction's top", "energy_eV": 0.66, "lengths_Å": {"H93–C139": 1.43, "Ru136–O92": 2.16, "O92–H93": 1.17, "Ru136–C139": 3.49}, "height_of_its_Ru_above_the_undisturbed_layer's_highest_heavy_atom_Å": -1.3, "bonded_neighbours_Å": {"O92": "H93 1.17, Si71 1.61, Ru136 2.16", "H93": "O92 1.17", "Ru136": "C155 1.84, C151 1.90, C153 1.95, C142 2.22, C141 2.25, O92 2.16", "C139": "H147 1.09, C140 1.39, C138 1.52"}, "bader_charges_e": {"O92": -1.43, "H93": 0.48, "Ru136": 0.94, "C139": -0.17}, "gap_eV": {"r²SCAN+rVV10": 2.89, "HSE06-D3(BJ)": 3.67}, "dipole_e_Å": -0.34}, {"state": "the products on the surface", "energy_eV": -0.16, "lengths_Å": {"H93–C139": 1.09, "Ru136–O92": 2.09, "O92–H93": 2.16, "Ru136–C139": 3.2}, "height_of_its_Ru_above_the_undisturbed_layer's_highest_heavy_atom_Å": -1.3, "bonded_neighbours_Å": {"O92": "Si71 1.57, Ru136 2.09", "H93": "C139 1.09", "Ru136": "C155 1.86, C151 1.92, C153 1.93, C141 2.24, C142 2.33, C140 2.35, O92 2.09", "C139": "H93 1.09, H147 1.09, C140 1.51, C138 1.53"}, "bader_charges_e": {"O92": -1.48, "H93": 0.06, "Ru136": 1.06, "C139": 0.07}, "gap_eV": {"r²SCAN+rVV10": 2.93, "HSE06-D3(BJ)": 4.09}, "dipole_e_Å": 0.03}], "notes_on_the_results": {"doubts": ["Its saddle wasn't followed down to the reactants and the products.", "The search met a form of the layer that lies 0.30 eV below the one that it was given, and its energies count from that."]}}, {"sort": "an attack at a lone pair of the inhibitor's N", "equation": "[C₄H₁₂NSi]* + Ru(chd)(CO)₃ → [C₄H₁₂NSi]Ru(chd)(CO)₂* + CO", "outcome": "DFT converged a saddle. On the way in between the inhibitors, the potential found no hump that lay above both its own top of the reaction and a level 1.1 eV under the gas.", "doubts": ["Some of these results are doubtful; see the notes after them."], "values": [{"quantity": "energy of the saddle, from the layer and the gas apart", "eV": {"r²SCAN+rVV10": 1.32, "HSE06-D3(BJ)": 1.34, "optB88-vdW": 1.11, "rev-vdW-DF2": 1.39, "ωB97M-V": 1.12}, "agreement": "The slab's 5 methods with dispersion agree on the sign, and span 0.28 eV, or 21% of r²SCAN+rVV10's value."}, {"quantity": "barrier, from the bound precursor to the saddle", "eV": {"r²SCAN+rVV10": 2.03, "HSE06-D3(BJ)": 2.09, "optB88-vdW": 2.04, "rev-vdW-DF2": 2.02, "ωB97M-V": 1.89}, "agreement": "The slab's 5 methods with dispersion span 0.20 eV, or 10% of r²SCAN+rVV10's value."}, {"quantity": "reaction energy with all the products on the surface, from the layer and the gas apart", "eV": {"r²SCAN+rVV10": 0.57, "HSE06-D3(BJ)": 0.56, "optB88-vdW": 0.36, "rev-vdW-DF2": 0.67, "ωB97M-V": 0.23}, "agreement": "The slab's 5 methods with dispersion agree on the sign, and span 0.44 eV, or 77% of r²SCAN+rVV10's value."}, {"quantity": "reaction energy with its last product in the gas, from the layer and the gas apart", "eV": {"r²SCAN+rVV10": 0.75, "HSE06-D3(BJ)": 0.72, "optB88-vdW": 0.55, "rev-vdW-DF2": 0.81, "ωB97M-V": 0.41}, "agreement": "The slab's 5 methods with dispersion agree on the sign, and span 0.40 eV, or 53% of r²SCAN+rVV10's value."}], "states": [{"state": "the reaction's top", "energy_eV": 1.32, "lengths_Å": {"Ru136–N110": 3.09, "Ru136–C151": 2.9}, "height_of_its_Ru_above_the_undisturbed_layer's_highest_heavy_atom_Å": 1.2, "bonded_neighbours_Å": {"N110": "C111 1.46, C109 1.47, Si100 1.75", "Ru136": "C155 1.87, C153 1.88, C139 2.11, C140 2.18, C141 2.23, C142 2.27", "C151": "O152 1.13"}, "bader_charges_e": {"N110": -1.48, "Ru136": 0.8, "C151": 1.14}, "gap_eV": {"r²SCAN+rVV10": 2.56, "HSE06-D3(BJ)": 3.42}, "dipole_e_Å": -0.15}, {"state": "the products on the surface", "energy_eV": 0.57, "lengths_Å": {"Ru136–N110": 2.34, "Ru136–C151": 5.47}, "height_of_its_Ru_above_the_undisturbed_layer's_highest_heavy_atom_Å": 0.5, "bonded_neighbours_Å": {"N110": "C111 1.48, C109 1.48, Si100 1.78, Ru136 2.34", "Ru136": "C153 1.86, C155 1.87, C139 2.14, C140 2.18, C141 2.22, C142 2.25, N110 2.34", "C151": "O152 1.13"}, "bader_charges_e": {"N110": -1.43, "Ru136": 0.83, "C151": 1.22}, "gap_eV": {"r²SCAN+rVV10": 3.34, "HSE06-D3(BJ)": 4.01}, "dipole_e_Å": -0.34}, {"state": "the surface without what leaves", "energy_eV": 0.75, "lengths_Å": {"Ru136–N110": 2.34}, "height_of_its_Ru_above_the_undisturbed_layer's_highest_heavy_atom_Å": 0.1, "bonded_neighbours_Å": {"N110": "C111 1.48, C109 1.48, Si100 1.78, Ru136 2.34", "Ru136": "C153 1.86, C155 1.88, C139 2.14, C140 2.19, C141 2.23, C142 2.25, N110 2.34"}, "bader_charges_e": {"N110": -1.44, "Ru136": 0.83}, "gap_eV": {"r²SCAN+rVV10": 3.28, "HSE06-D3(BJ)": 3.94}, "dipole_e_Å": -0.35}], "notes_on_the_results": {"doubts": ["Its saddle wasn't followed down to the reactants and the products.", "The search met a form of the layer that lies 0.30 eV below the one that it was given, and its energies count from that."]}}], "rates": {"celsius": [150, 250, 350], "gas_pressure_Pa": 10, "log10_collisions_with_a_site_per_second": [4.2, 4.2, 4.1], "the_whole_molecule": {"vibrations": "estimated", "entropy_of_adsorption_J_per_mol_K_at_250_C_and_1_bar": -194, "desorption": {"log10_prefactor_per_second_at_250_C": 18.1, "arrhenius_activation_energy_eV_at_250_C": {"r²SCAN+rVV10": 0.6, "optB88-vdW": 0.82, "HSE06-D3(BJ)": 0.64, "ωB97M-V": 0.66}, "log10_rate_constant_per_second": {"r²SCAN+rVV10": [10.9, 12.3, "at once"], "rev-vdW-DF2": [11.8, "at once", "at once"], "optB88-vdW": [8.3, 10.1, 11.4], "HSE06-D3(BJ)": [10.4, 11.9, 12.9], "ωB97M-V": [10.2, 11.7, 12.7], "spread": [3.5, null, null]}}, "log10_share_of_sites_taken_if_it_did_not_react": {"r²SCAN+rVV10": [-6.7, -8.2, -9.1], "rev-vdW-DF2": [-7.6, -8.9, -9.7], "optB88-vdW": [-4.1, -6.0, -7.3], "HSE06-D3(BJ)": [-6.2, -7.7, -8.8], "ωB97M-V": [-6.0, -7.5, -8.6], "spread": [3.5, 2.9, 2.4]}}, "reactions": [{"equation": "Ru(chd)(CO)₃ → Ru(chd)(CO)₂* + CO", "vibrations": "calculated and estimated", "over_its_transition_state_from_the_bound_molecule": {"log10_prefactor_per_second_at_250_C": 14.5, "arrhenius_activation_energy_eV_at_250_C": {"r²SCAN+rVV10": 1.66, "rev-vdW-DF2": 1.63, "optB88-vdW": 1.5, "HSE06-D3(BJ)": 1.58, "ωB97M-V": 1.4}, "log10_rate_constant_per_second": {"r²SCAN+rVV10": [-5.2, -1.5, 1.1], "rev-vdW-DF2": [-5.0, -1.3, 1.3], "optB88-vdW": [-3.4, 0.1, 2.4], "HSE06-D3(BJ)": [-4.3, -0.7, 1.7], "ωB97M-V": [-2.2, 1.0, 3.1], "spread": [3.0, 2.5, 2.0]}}, "log10_reverse_rate_constant_per_second": {"r²SCAN+rVV10": [9.7, 10.4, 10.9], "rev-vdW-DF2": [10.7, 11.2, 11.6], "optB88-vdW": [10.3, 10.9, 11.4], "HSE06-D3(BJ)": [10.3, 10.9, 11.4], "ωB97M-V": [9.3, 10.1, 10.7], "spread": [1.4, 1.1, 0.9]}, "desorption_of_its_by_product": {"log10_prefactor_per_second_at_250_C": 14.7, "arrhenius_activation_energy_eV_at_250_C": {"r²SCAN+rVV10": 0.23, "rev-vdW-DF2": 0.18, "optB88-vdW": 0.27, "HSE06-D3(BJ)": 0.23, "ωB97M-V": 0.2}, "log10_rate_constant_per_second": {"r²SCAN+rVV10": [11.9, 12.5, 12.8], "rev-vdW-DF2": [12.5, 12.9, "at once"], "optB88-vdW": [11.4, 12.0, 12.4], "HSE06-D3(BJ)": [11.9, 12.5, 12.8], "ωB97M-V": [12.2, 12.7, 13.0], "spread": [1.1, 0.9, null]}}, "log10_chance_that_a_colliding_molecule_reacts_before_it_leaves": {"r²SCAN+rVV10": [-16.2, -13.8, -12.1], "rev-vdW-DF2": [-16.8, -14.3, -12.6], "optB88-vdW": [-11.6, -10.1, -9.1], "HSE06-D3(BJ)": [-14.7, -12.6, -11.2], "ωB97M-V": [-12.4, -10.7, -9.6], "spread": [5.2, 4.2, 3.5]}, "log10_rate_per_site_per_second_if_it_were_the_only_reaction": {"r²SCAN+rVV10": [-12.0, -9.6, -8.0], "rev-vdW-DF2": [-12.6, -10.2, -8.5], "optB88-vdW": [-7.4, -6.0, -5.0], "HSE06-D3(BJ)": [-10.5, -8.5, -7.1], "ωB97M-V": [-8.2, -6.6, -5.4], "spread": [5.2, 4.2, 3.5]}}, {"equation": "O–H* + Ru(chd)(CO)₃ → O–Ru(CO)₃(chd·H)*", "note": "By r²SCAN+rVV10 at 150 °C its product mostly falls back, so its rate rests on the assumed further step, and would be higher if that is quicker.", "vibrations": "estimated", "over_its_transition_state_from_the_bound_molecule": {"log10_prefactor_per_second_at_250_C": 12.5, "log10_rate_constant_per_second": {"r²SCAN+rVV10": [-2.5, 0.4, 2.3], "rev-vdW-DF2": [-3.5, -0.5, 1.6], "optB88-vdW": [-1.9, 0.8, 2.7], "HSE06-D3(BJ)": [-4.3, -1.1, 1.1], "ωB97M-V": [-5.4, -2.0, 0.4], "spread": [3.5, 2.8, 2.3]}}, "log10_rate_per_site_per_second_if_it_were_the_only_reaction": {"r²SCAN+rVV10": [-14.0, -14.2, -14.3], "rev-vdW-DF2": [-16.6, -16.2, -16.0], "optB88-vdW": [-10.9, -11.6, -12.1], "HSE06-D3(BJ)": [-15.1, -15.1, -15.0], "ωB97M-V": [-12.7, -13.1, -13.4], "spread": [5.7, 4.6, 3.9]}}, {"equation": "[C₄H₁₂NSi]* + Ru(chd)(CO)₃ → [C₄H₁₂NSi]Ru(chd)(CO)₂* + CO, where the inhibitor's group is in square brackets", "vibrations": "estimated", "over_its_transition_state_from_the_bound_molecule": {"log10_prefactor_per_second_at_250_C": 13.1, "log10_rate_constant_per_second": {"r²SCAN+rVV10": [-10.9, -6.3, -3.2], "rev-vdW-DF2": [-10.8, -6.2, -3.1], "optB88-vdW": [-11.0, -6.4, -3.3], "HSE06-D3(BJ)": [-11.6, -6.9, -3.7], "ωB97M-V": [-9.2, -5.0, -2.1], "spread": [2.4, 1.9, 1.6]}}, "log10_rate_per_site_per_second_if_it_were_the_only_reaction": {"r²SCAN+rVV10": [-17.6, -14.5, -12.3], "rev-vdW-DF2": [-18.4, -15.1, -12.8], "optB88-vdW": [-15.1, -12.4, -10.6], "HSE06-D3(BJ)": [-17.8, -14.6, -12.4], "ωB97M-V": [-15.2, -12.5, -10.6], "spread": [3.3, 2.7, 2.2]}}]}}, "run_times": ["annealing of the layer with the learned potential PET-MAD and D3(BJ), 2 runs (135 to 152 atoms): 984 to 1,276 s each on 16 vCPUs (AMD EPYC).", "search for the precursor's poses on the layer with the learned potential PET-MAD and D3(BJ), 2 runs (156 to 173 atoms): 761 to 890 s each on 16 vCPUs (AMD EPYC, Intel Xeon).", "search for the precursor's reaction in the layer with the learned potential PET-MAD and D3(BJ), 6 runs (156 to 173 atoms): 3,047 to 4,212 s each on 16 vCPUs (AMD EPYC).", "r²SCAN+rVV10 relaxation of a molecule in the DFT code, with the learned potential PET-MAD choosing the steps, 2 runs (2 to 21 atoms): 14 to 39 s each on 8 vCPUs (AMD EPYC).", "r²SCAN+rVV10 single point of a molecule in the DFT code, with a search for lower electronic states, 2 runs (2 to 21 atoms): 18 to 40 s each on 8 vCPUs (AMD EPYC).", "r²SCAN+rVV10 relaxation, with the learned potential PET-MAD choosing the steps, 30 runs (135 to 173 atoms): 20 to 245 s each on 16 vCPUs (AMD EPYC, Intel Xeon).", "anneals by molecular dynamics, and relaxations with a learned potential, and not DFT, 8 runs (156 to 173 atoms): 134 to 199 s each on one shared H100.", "r²SCAN+rVV10 single point, with a search for lower electronic states, 20 runs (135 to 173 atoms): 84 to 229 s each on 16 vCPUs (AMD EPYC, Intel Xeon).", "r²SCAN+rVV10 search for a saddle in the DFT code, with the learned potential PET-MAD choosing the steps, 7 runs (156 to 173 atoms): 186 to 631 s each on 16 vCPUs (AMD EPYC, Intel Xeon).", "r²SCAN+rVV10 held relaxation, with the learned potential PET-MAD choosing the steps (173 atoms): 130 s on 16 vCPUs (AMD EPYC).", "rev-vdW-DF2 single point, with a search for lower electronic states, 3 runs (135 to 173 atoms): 49 to 79 s each on 16 vCPUs (AMD EPYC).", "optB88-vdW single point, with a search for lower electronic states, 3 runs (135 to 173 atoms): 48 to 66 s each on 16 vCPUs (AMD EPYC).", "HSE06-D3(BJ) single point, with a search for lower electronic states, 2 runs (152 to 173 atoms): 249 to 349 s each on 16 vCPUs (AMD EPYC).", "ωB97M-V single point, with a search for lower electronic states, 2 runs (152 to 173 atoms): 776 to 861 s each on 16 vCPUs (AMD EPYC).", "rev-vdW-DF2 single point of a molecule in the DFT code, with a search for lower electronic states, 2 runs (2 to 21 atoms): 12 to 34 s each on 8 vCPUs (AMD EPYC).", "optB88-vdW single point of a molecule in the DFT code, with a search for lower electronic states, 2 runs (2 to 21 atoms): 10 to 30 s each on 8 vCPUs (AMD EPYC).", "HSE06-D3(BJ) single point of a molecule in the DFT code, with a search for lower electronic states (21 atoms): 9 s on one H200.", "ωB97M-V single point of a molecule in the DFT code, with a search for lower electronic states (21 atoms): 17 s on one H200.", "HSE06-D3(BJ) single point of a molecule in the DFT code, with a search for lower electronic states (2 atoms): 11 s on 8 vCPUs (AMD EPYC).", "ωB97M-V single point of a molecule in the DFT code, with a search for lower electronic states (2 atoms): 28 s on 8 vCPUs (AMD EPYC).", "rev-vdW-DF2 single points on 8 structures in the DFT code, with a search for lower electronic states (173 atoms): 478 s on 16 vCPUs (AMD EPYC).", "optB88-vdW single points on 8 structures in the DFT code, with a search for lower electronic states (173 atoms): 527 s on 16 vCPUs (AMD EPYC).", "HSE06-D3(BJ) single points on 8 structures in the DFT code, with a search for lower electronic states (173 atoms): 3,329 s on 16 vCPUs (AMD EPYC).", "a run of the DFT code that needed more memory (171 atoms): 5,328 s on 16 vCPUs (AMD EPYC).", "ωB97M-V single points on 8 structures in the DFT code, with a search for lower electronic states (173 atoms): 312 s on one H200.", "HSE06-D3(BJ) single point, with a search for lower electronic states (135 atoms): 24 s on one H100.", "ωB97M-V single point, with a search for lower electronic states (135 atoms): 32 s on one H100.", "rev-vdW-DF2 single points on 9 structures in the DFT code, with a search for lower electronic states (156 atoms): 459 s on 16 vCPUs (AMD EPYC).", "optB88-vdW single points on 9 structures in the DFT code, with a search for lower electronic states (156 atoms): 729 s on 16 vCPUs (AMD EPYC).", "HSE06-D3(BJ) single points on 9 structures in the DFT code, with a search for lower electronic states (156 atoms): 2,870 s on 16 vCPUs (AMD EPYC).", "ωB97M-V single points on 9 structures in the DFT code, with a search for lower electronic states (156 atoms): 348 s on one H200.", "r²SCAN+rVV10 force constants by finite differences in the DFT code, 2 runs (156 atoms): 651 to 773 s each on 16 vCPUs (AMD EPYC).", "r²SCAN+rVV10 force constants by finite differences in the DFT code (21 atoms): 882 s on 8 vCPUs (AMD EPYC)."]}